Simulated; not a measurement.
{"material": "amorphous Ge₃₈As₇Se₅₅", "nominal_atomic_percent": {"As": 7.0, "Ge": 38.0, "Se": 55.0}, "how_its_cells_were_made": "A learned potential (a NEP) cooled 6 melts of about 99 atoms (starting temperature 1200 K) at 0.7 K/ps, under 0.3 GPa, and another, PET-MAD, annealed them. VASP, in r²SCAN+rVV10 without spin, then relaxed each glass's atoms and volume at 0 K. The melts were cooled under a load, which was chosen to bring six trial glasses near their measured densities. So fast a quench leaves more disorder than a real glass has, and the composition may really crystallise or unmix.", "cell": "Number 6 of 6. One cell's values scatter about the glass's.", "atoms_in_the_cell": {"As": 8, "Ge": 38, "Se": 55}, "structure": {"method": "A learned potential's quench, last relaxed in r²SCAN+rVV10 by our DFT code.", "cubic_cell_side_angstrom": 14.235, "positions_angstrom": {"As": [[0.3, 3.48, 1.04], [2.24, 7.8, 8.0], [4.24, 0.46, 0.09], [13.43, 4.7, 8.62], [2.84, 11.81, 11.63], [7.36, 11.03, 9.65], [1.32, 3.92, 9.54], [12.54, 5.73, 10.67]], "Ge": [[6.53, 4.91, 12.9], [3.88, 13.17, 9.84], [2.47, 2.99, 12.63], [5.21, 13.88, 6.75], [6.04, 1.93, 7.57], [5.5, 4.4, 6.74], [12.9, 7.42, 4.09], [0.88, 14.01, 8.14], [10.65, 2.8, 14.17], [5.88, 1.48, 4.11], [5.44, 1.35, 12.31], [3.84, 11.18, 0.97], [8.38, 5.42, 7.99], [12.93, 13.6, 5.29], [9.41, 7.5, 8.89], [12.39, 10.97, 3.63], [0.38, 6.97, 11.36], [7.73, 10.34, 7.33], [11.05, 12.7, 1.34], [9.47, 6.32, 13.46], [5.86, 9.29, 13.2], [9.33, 12.48, 9.96], [12.97, 12.79, 10.06], [11.49, 1.42, 2.93], [8.9, 2.7, 11.3], [8.19, 8.88, 10.59], [6.94, 7.8, 4.97], [8.22, 1.99, 8.97], [4.05, 9.27, 5.48], [11.49, 5.3, 2.34], [2.87, 9.37, 10.84], [9.37, 8.78, 12.81], [6.1, 12.53, 4.87], [0.31, 6.41, 7.24], [3.47, 6.02, 6.55], [3.75, 2.52, 1.46], [11.13, 12.04, 13.19], [2.25, 8.98, 13.31]], "Se": [[2.7, 0.91, 9.14], [6.27, 5.15, 9.01], [8.74, 5.21, 11.4], [10.62, 7.27, 3.29], [9.6, 0.05, 8.46], [9.69, 0.35, 1.57], [6.42, 13.75, 2.86], [11.6, 1.25, 5.44], [13.13, 13.06, 12.39], [0.99, 13.95, 5.8], [12.18, 11.45, 5.96], [12.69, 7.68, 6.46], [10.17, 3.54, 3.12], [4.38, 7.12, 4.46], [0.38, 9.18, 10.55], [9.54, 8.86, 6.94], [11.08, 2.11, 11.81], [11.63, 5.43, 14.1], [3.87, 1.15, 5.29], [9.86, 3.6, 8.07], [7.64, 1.81, 5.63], [0.34, 3.37, 11.7], [4.3, 3.05, 11.09], [1.66, 2.26, 2.61], [0.78, 7.12, 13.7], [2.14, 0.73, 13.25], [11.52, 9.68, 13.09], [1.5, 10.85, 0.37], [10.26, 10.83, 2.55], [12.86, 1.81, 0.68], [13.05, 0.65, 8.92], [1.87, 9.45, 6.21], [4.09, 12.02, 7.77], [1.46, 4.98, 5.7], [7.86, 9.73, 0.17], [6.06, 14.06, 10.57], [4.25, 8.54, 0.58], [6.13, 7.84, 11.34], [11.28, 11.25, 9.41], [7.67, 5.52, 5.66], [9.11, 12.89, 12.29], [4.61, 10.88, 3.89], [7.76, 5.75, 0.7], [8.22, 11.59, 5.4], [13.77, 5.33, 2.97], [5.02, 11.56, 12.77], [5.86, 8.74, 7.11], [11.61, 7.77, 9.77], [5.63, 3.33, 2.68], [7.42, 2.34, 13.27], [13.91, 9.31, 3.02], [3.4, 4.42, 0.08], [2.37, 5.95, 10.35], [0.7, 11.84, 9.1], [13.12, 13.21, 2.8]]}}, "density": {"method": "The volume that VASP's r²SCAN+rVV10 gave after the learned potential's quench.", "known_error": "It was about 4% under the measured density in 32 chalcogenide glasses and films.", "g_per_cm3": 4.43}, "thermal_conductivity": {"method": "Calculated by the harmonic theory of Allen and Feldman, in r²SCAN+rVV10 without spin, by our plane-wave PAW DFT code. That relaxed the cell's atoms again at its volume, to 0.003 eV/Å, and found its force constants by perturbation theory, at 300 eV and Γ. They were interpolated to 4×4×4 wavevectors, with the long-ranged forces of the Born charges. A mode's diffusivity sums its couplings to the others by the heat flux, and we gave that sum's delta function a Gaussian's standard deviation of 0.43 meV, which is four spacings of the lower half of the modes. The modes have Bose–Einstein statistics, and the structure is frozen at every temperature. Anharmonicity, the long free paths of sound waves, any electrons' heat and a film's interfaces are left out.", "known_error": "It usually reads low, and it failed its check on changes. For about 35 chalcogenide glasses and films at room temperature, it gave a median of about 0.75 of the measured value, and 0.6 to 1.15 for eight in ten. Most bulk selenides read about 0.7, as did Ge₂Sb₂Te₅, the best-measured film, while one laboratory's films and two Te-rich glasses mostly read high. It followed the changes among bulk Ge–Ga–Se glasses, but among like tellurides it did worse than assuming none. Other temperatures are unchecked, and many such glasses soften or crystallise below 600 K.", "at_300_k_w_per_m_k": 0.165, "along_x_y_and_z_at_300_k_w_per_m_k": [0.15, 0.183, 0.162], "by_temperature_w_per_m_k": {"100 K": 0.144, "150 K": 0.156, "200 K": 0.161, "250 K": 0.163, "300 K": 0.165, "400 K": 0.167, "500 K": 0.167, "600 K": 0.168}}, "dielectric_response": {"method": "Perturbation theory in r²SCAN+rVV10 by our DFT code, on one shifted k-point, with the ions' part from the harmonic modes at Γ. One soft mode can dominate that part in a cell.", "known_error": "These weren't checked against measurements, and defect levels in a quenched cell's gap can inflate them. In 99 chalcogenide cells the electronic constant was a median 6% above that of a method in VASP, and the static one 9%. In this cell, the program warned that the k-points may be too few for this response.", "electronic_dielectric_constant": 9.55, "static_dielectric_constant": 31.3, "mean_born_charges_e": {"As": 0.14, "Ge": 2.07, "Se": -1.45}}, "run_times": ["r²SCAN+rVV10 relaxation, perturbation theory with a field and Allen–Feldman sums in our DFT code (101 atoms): 1,124 s on 16 vCPUs (AMD EPYC)."]}